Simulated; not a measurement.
{"formula": "CoIr", "space_group": "I4_1/amd", "property": "surface energy and work function", "of": {"face": "(1 0 1)", "termination": "Co, with Ir at 0.83 Å beneath it as cut"}, "method": {"name": "r²SCAN on a slab", "program": "dft", "known_error": "In our r²SCAN tests on four faces of Fe and Ni, work functions were 0.25 to 1.0 eV too low, and Fe's mean surface energy matched measurement; other magnets' are untested."}, "notes": ["The slab was started in the crystal's magnetic order, and no other was tried at the face.", "The surface stress is rough: in our test on one face of a metal, it went from 0.8 to 1.9 N/m with the mesh and the thickness.", "The moments are sizes, for each element's outermost atoms, however deep those lie. Each is within a sphere whose radius is about 0.4 of its atom's shortest bond, so a change in that bond at the face changes the value by that alone.", "The cut breaks 39.3 Co–Ir (2.61 to 2.62 Å), 19.6 Co–Co (2.61 Å) and 6.5 Ir–Ir (2.61 Å) bonds per nm², for the two new faces together.", "The slab is bare and stoichiometric. A learned potential (PET-OMat) chose its cut and starting positions, from which r²SCAN relaxed it. A reconstruction may have been missed, and no other thickness was tried.", "The values leave out spin–orbit coupling.", "The remaining notes are on the crystal's structure and ground state.", "r²SCAN puts the magnetic metals Cr, Fe and Co too low in energy beside many of their compounds, so one that has been made can seem unstable, most of all where that element is among its competing phases.", "A non-collinear magnetic order, of which none was calculated, may be lower.", "r²SCAN can give a metal moments that are too large, or that the real one lacks, and can choose the wrong order."], "caution": "The crystal's structure or ground state is in some doubt; see the notes after the results.", "values": {"surface_energy_J_per_m2": 2.47, "work_function_eV": 4.5, "tensile_surface_stress_averaged_over_directions_N_per_m": 0.2, "outer_atoms_move_out_from_slab_middle_A": {"Co": -0.16}, "moment_within_spheres_of_topmost_atoms_μB": {"Co": 2.14}, "their_moment_within_spheres_in_the_crystal_μB": {"Co": 1.86}}, "structure": {"origin_choice": 2, "cell": {"a": 3.7, "c": 7.379}, "sites": [["Co", "4a", 0, 0.75, 0.125], ["Ir", "4b", 0, 0.25, 0.375]], "relaxed_in": "r²SCAN", "starting_structure": "a calculated one from the Alexandria database", "slab": {"atoms": 16, "thickness_A": 13.2, "surface_cell": {"a": 3.7, "b": 4.52, "gamma": 114.1}}}, "ground_state": {"method": "r²SCAN", "program": "dft", "energy_above_hull_meV_per_atom": 60, "magnetic_order": "ferromagnetic"}, "notes_on_the_results": {"notes": ["The remaining notes are on the crystal's structure and ground state.", "Another structure of this formula, one from the Materials Project in space group P-6m2, lies 49 meV per atom below the crystal."]}, "run_times": {"this_property": ["The learned potential PET-OMat, first guess at the structure, which DFT may not use (4 atoms): 10 s on 4 vCPUs (AMD EPYC).", "The learned potential PET-OMat, screening and relaxations of candidate slabs, 3 runs (at most 96 atoms): from 16 s (1 face) to 74 s (13 faces) on 16 vCPUs, summing to 1.8 min.", "r²SCAN relaxation in a fixed cell, 3 runs (spin-polarised, cell with vacuum): from 33 s (12 atoms, 100 k-points, 5 steps) to 44 s (16 atoms, 100 k-points, 5 steps) on 16 vCPUs (AMD EPYC), summing to 1.9 min.", "r²SCAN single point, 3 runs (spin-polarised, cell with vacuum): from 23 s (12 atoms, 225 k-points) to 64 s (20 atoms, 132 k-points) on 16 vCPUs (AMD EPYC), summing to 2.4 min.", "r²SCAN single point, 3 runs (4 atoms, spin-polarised): from 70 s (4,050 k-points) to 2.5 min (4,092 k-points) on 4 vCPUs (AMD EPYC), summing to 4.9 min.", "Together these used 2.0 vCPU-hours.", "These runs were for 3 cuts of its faces together."]}}